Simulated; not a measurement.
{"formula": "Mg8PtAu2", "space_group": "C2/m", "property": "orbital make-up of the electronic states", "method": {"name": "r²SCAN, with Löwdin's projections of the states", "program": "our DFT code", "known_error": "In our tests on 61 crystals, our DFT code and VASP agreed within 0.05 eV on a centre and 1 point on a share nine times in ten, but another choice of orbitals often changes a share by 10 to 60% of itself, and typically moves a centre by 0.1 eV, or by 0.3 for an early metal's d and 0.7 for a metal's p."}, "notes": ["Our DFT code projects the states on free atoms' orbitals, made orthogonal by Löwdin's method, and our own script averages over energy, so counts and shares are approximate.", "A shell's centre is the mean energy of the middle 80% of its filled states, over all its element's atoms, and its marks are the means around their 10% and 90% points. Its count includes its share of the bonds, so a formally empty shell has one too.", "Energies are from the Fermi level, and states are counted down to −12 eV. A shell may have gaps between its marks, so its centre is a mean and needn't be a level. Weight in a distant band can pull a mark far out, and the centre too.", "Densities of states are of both spins, and are converged to about 5%, except beside narrow peaks and in dips. Those at the Fermi level are averaged over about 0.1 eV, so beside a steep edge they take in its tail.", "These states are calculated without spin–orbit coupling, which would split Au 5d and Pt 5d."], "caution": "Some of these results are doubtful; see the notes after them.", "structure": {"cell": {"a": 15.325, "b": 4.571, "c": 6.531, "beta": 112.76}, "sites": [["Mg", "4i", 0.1026, 0, 0.4351], ["Mg", "4i", 0.163, 0, 0.9348], ["Mg", "4i", 0.3107, 0, 0.7329], ["Mg", "4i", 0.4785, 0, 0.2158], ["Pt", "2a", 0, 0, 0], ["Au", "4i", 0.3208, 0, 0.3216]], "relaxed_in": "r²SCAN", "starting_structure": "a calculated one from the Alexandria database"}, "values": {"filled_shells": {"Pt 5d": {"electrons_per_atom": 9.5, "centre_eV": -3.41, "lower_mark_eV": -4.0, "upper_mark_eV": -2.5}, "Au 5d": {"electrons_per_atom": 9.8, "centre_eV": -5.26, "lower_mark_eV": -5.6, "upper_mark_eV": -4.7}}, "states_at_the_fermi_level_per_eV_per_atom": 0.33, "mean_states_per_eV_per_atom_in_ranges_from_the_fermi_level": {"−1.5 to 0 eV": 0.34, "−0.3 to 0 eV": 0.34, "0 to 0.3 eV": 0.31, "0 to 1.5 eV": 0.29}, "shares_at_the_fermi_level_percent": {"Pt 5d": 4, "Au 5d": 2, "the rest": 94}, "states_at_the_fermi_level_per_eV_per_atom_of_its_element": {"Pt 5d": 0.15, "Au 5d": 0.033}}, "ground_state": {"method": "r²SCAN", "program": "our DFT code", "energy_above_hull_meV_per_atom": 26, "magnetic_order": "none"}, "notes_on_the_results": {"notes": ["Within 1.5 eV of the Fermi level the density of states, per eV and atom and averaged over about 0.1 eV, is highest (0.36) at −0.30 eV. Within 1.5 eV of the Fermi level it is lowest (0.26) at +1.35 eV.", "The rest of the states lies in shells that aren't named, such as most elements' outer s, or in no orbital, as between the atoms. At the Fermi level it is so large that the named shells are a poor description. Most metals' empty p shells aren't projected on, so their neighbours' counts and shares take in part of that weight."]}, "run_times": {"this_property": ["Our DFT code, r²SCAN single point with density of states (11 atoms, 384 k-points, 2,475-point k-mesh for the density of states): 52 s on 16 vCPUs (Intel Xeon)."]}}